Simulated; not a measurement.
{"formula": "Sr2CeNpAs4", "space_group": "P2/m", "property": "relaxed structure and formation energy", "method": {"name": "r²SCAN+rVV10", "program": "dft", "known_error": "On compounds of Pa to Cm in our tests, with or without rVV10, it missed over 50 measured formation enthalpies by 0.07 to 0.08 eV per atom and 147 volumes by 2.2% on average."}, "notes": ["A learned potential took the relaxation's first steps, and DFT finished it. No distortion of lower symmetry was looked for, except any that an order of spins or orbitals brings, so the crystal may be unstable against one.", "The values with spin–orbit coupling rest on a further run, with no atom moved and the spins started along c. All the others leave it out. With Pa to Cm we haven't tested the coupling's effect on the formation energy against measurement, and it can differ much between functionals and between programs.", "The hull is built from a list of measured and predicted phases of these elements, in the same method. Most of those were relaxed by a learned potential and then loosely by DFT, which in a few left the potential's cell as it was.", "In our tests the cohesive energies of Th to Cm missed by up to 1 eV per atom.", "A label such as Sr1 counts that element's sites, in the structure's order.", "Our list of phases has no other structure of this formula, so none was compared.", "r²SCAN leaves the 4f electron of trivalent Ce at the Fermi level, which can make an insulator a metal. A partly filled 4f shell has several states in r²SCAN, and a calculation can end in one that is up to 0.1 eV per atom above the lowest.", "A partly filled 5f shell has several states in r²SCAN, and a calculation can end in one that is up to 0.1 eV per atom above the lowest, with another gap and another ranking of the magnetic orders.", "The moments on neptunium are the spins alone, without the orbital moment, which opposes the spin and is usually as large or larger. The real moments on neptunium, and their order, may be quite different, or they may vanish.", "Neptunium has no stable isotope, so this crystal is radioactive.", "Its gap is called direct or indirect in the zone of the magnetic cell, which is twice as large as the crystal's primitive cell and folds its bands.", "r²SCAN+rVV10 can choose the wrong magnetic order, or give one to a crystal that really has none."], "caution": "Some of these results are doubtful; see the notes after them.", "values": {"formation_energy_eV_per_atom": -1.426, "energy_above_hull_meV_per_atom": 2, "cohesive_energy_eV_per_atom": 4.6, "band_gap_eV": 0.58, "gap_is_direct": false, "least_direct_gap_eV": 0.65, "density_g_per_cm3": 6.3, "volume_Å3_per_atom": 28.08, "magnetic_order": "antiferromagnetic", "kind_of_order_is_decided_in_this_method": true, "net_moment_μB_per_formula_unit": 0.0, "formation_energy_with_spin_orbit_eV_per_atom": -1.428, "band_gap_with_spin_orbit_eV": 0.52, "dimensions_of_bonding": 3, "is_polar": false, "nearest_neighbours_Å": {"Np–As": 2.9, "Ce–As": 2.93, "Sr–As": 3.16}, "neighbours": {"Sr1": "6 As at 3.18 Å [SrAs₆ octahedron, angles 85 to 95°]", "Sr2": "6 As at 3.16 Å [SrAs₆ octahedron, angles 85 to 95°]", "Ce": "6 As at 2.93 Å [CeAs₆ octahedron, angles 85 to 95°]", "Np": "6 As (2 at 2.90 and 4 at 2.91 Å) [NpAs₆ octahedron, angles 85 to 95°]", "As1": "1 Np at 2.90 Å, 2 Ce at 2.93 Å and 3 Sr (2 at 3.16 and 1 at 3.18 Å)", "As2": "2 Np at 2.91 Å, 1 Ce at 2.93 Å and 3 Sr (1 at 3.16 and 2 at 3.18 Å)"}, "lowest_mixture_of_other_formulas": [{"formula": "SrCeAs2", "space_group": "R-3m", "share_of_atoms": 0.5, "formation_energy_eV_per_atom": -1.516, "structure_is_from": "Alexandria"}, {"formula": "SrNpAs2", "space_group": "R-3m", "share_of_atoms": 0.5, "formation_energy_eV_per_atom": -1.341, "structure_is_from": "OQMD"}], "energy_above_that_mixture_meV_per_atom": 2}, "structure": {"cell": {"a": 7.427, "b": 4.286, "c": 7.477, "beta": 109.3}, "sites": [["Sr", "1a", 0, 0, 0], ["Sr", "1e", 0.5, 0.5, 0], ["Ce", "1f", 0, 0.5, 0.5], ["Np", "1g", 0.5, 0, 0.5], ["As", "2m", 0.2423, 0, 0.7196], ["As", "2n", 0.2625, 0.5, 0.2811]], "relaxed_in": "r²SCAN+rVV10", "before_relaxation": {"source": "a calculated one from the Alexandria database", "space_group": "P2/m", "cell": {"a": 7.449, "b": 4.3, "c": 7.529, "beta": 109.26}, "sites": [["Sr", "1a", 0, 0, 0], ["Sr", "1e", 0.5, 0.5, 0], ["Ce", "1f", 0, 0.5, 0.5], ["Np", "1g", 0.5, 0, 0.5], ["As", "2m", 0.2439, 0, 0.7183], ["As", "2n", 0.2664, 0.5, 0.2843]]}}, "notes_on_the_results": {"notes": ["Through its 6 As, Sr1 shares edges with 6 Sr, 4 Ce and 2 Np, and corners with 6 Np. Through its 6 As, Sr2 shares edges with 6 Sr, 2 Ce and 4 Np, and corners with 6 Ce. Through its 6 As, Ce shares edges with 6 Sr, 2 Ce and 4 Np, and corners with 6 Sr. Through its 6 As, Np shares edges with 6 Sr, 4 Ce and 2 Np, and corners with 6 Sr.", "The formation energy is relative to fcc Sr (ferromagnetic in r²SCAN+rVV10, unlike the real metal; the moments lower that metal by about 8 meV per Sr atom), fcc Ce, α-Np and grey As.", "Spin–orbit coupling changes the gap by at most a third, and on average narrows the direct gaps by under a third of the least one, so the bands are taken not to be inverted by it.", "At its size, the gap in r²SCAN+rVV10 is typically 20 to 40% too narrow, by our tests, and can be under half the real one.", "Its Ce comes out tetravalent, with no moment, which is doubtful in a compound without N, O, F or Cl: in our tests Ce was trivalent in all 30 such compounds that had a gap and a measured structure, though most of their formulas ask for that. So the real crystal, if it exists, may have moments on Ce, and then a narrower gap or none, whatever the method's usual error."]}, "run_times": {"relaxation_and_ground_state": ["The learned potential PET-OMat, first guess at the structure, which DFT may not use (8 atoms): 9 s on 4 vCPUs (AMD EPYC).", "r²SCAN+rVV10 single point, 6 runs (8 atoms, spin-polarised): from 90 s (54 k-points, light settings) to 3.3 min (48 k-points) on 4 vCPUs (Intel Xeon), summing to 15 min.", "r²SCAN+rVV10 single point, 10 runs (spin-polarised): from 27 s (16 atoms, 30 k-points, light settings) to 1.8 min (8 atoms, 256 k-points) on 16 vCPUs, summing to 9.6 min.", "r²SCAN+rVV10 relaxation, 2 runs (8 atoms, spin-polarised): 3.4 min (80 k-points, 5 steps) and 3.5 min (168 k-points, 4 steps) on 16 vCPUs (Intel Xeon).", "r²SCAN+rVV10 single point with band energies, 3 runs (16 atoms, spin-polarised): from 45 s (30 k-points, bands at 9 k-points) to 4.2 min (100 k-points, bands at 114 k-points) on 16 vCPUs, summing to 7.2 min.", "r²SCAN+rVV10+SOC single point with band energies, 2 runs (16 atoms, 30 k-points): 6.4 min (bands at 9 k-points) and 51 min (with a search for the band edges over many further k-points) on 16 vCPUs.", "Together these used 23 vCPU-hours."]}}